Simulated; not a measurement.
{"formula": "Pb3P6O6N8", "space_group": "P-3", "property": "spin–orbit splittings at the band edges", "method": {"name": "r²SCAN with spin–orbit coupling", "program": "dft", "known_error": "In our tests on 11 semiconductors with no atom heavier than tellurium, r²SCAN's split-off energies were typically 5% under the measured ones (in Carrier and Wei, arXiv:cond-mat/0403409), while its gaps are usually too narrow, and its spin splittings have had only one test against measurement (Sakano et al., arXiv:1205.3005)."}, "notes": ["The bands, and so the gap, were made self-consistent with spin–orbit coupling, with no atom moved.", "The crystal has an inversion, which with time reversal keeps every level twofold, so no band's spins are split.", "The remaining notes are on the crystal's structure and ground state.", "The gap in r²SCAN is typically 20 to 30% too narrow, by our tests.", "With spin–orbit coupling a gap in r²SCAN is usually too narrow, so it needn't be nearer the real one than the gap without."], "structure": {"cell": {"a": 7.348, "c": 6.094}, "sites": [["Pb", "1a", 0, 0, 0], ["Pb", "2d", "1/3", "2/3", 0.1154], ["P", "6g", 0.1779, 0.399, 0.6091], ["O", "6g", 0.0777, 0.365, 0.8368], ["N", "2d", "1/3", "2/3", 0.58], ["N", "6g", 0.0271, 0.3313, 0.398]], "relaxed_in": "r²SCAN", "starting_structure": "a guess, made by putting other elements into another crystal's structure, and relaxing or resizing it with learned potentials"}, "values": {"r²SCAN_gap_without_the_coupling_eV": 3.24, "r²SCAN_gap_with_the_coupling_eV": 2.81, "valence_top_at": "Γ", "conduction_bottom_at": "A", "valence_spin_splitting_meV": 0, "valence_spin_splitting_coefficient_α_eV_Å": 0, "conduction_spin_splitting_meV": 0, "conduction_spin_splitting_coefficient_α_eV_Å": 0}, "ground_state": {"method": "r²SCAN", "program": "dft", "energy_above_hull_meV_per_atom": 0, "magnetic_order": "none"}, "notes_on_the_results": {"notes": ["Without the coupling, neither edge is a threefold level that lies clear of the other bands, so no split-off energy is given."]}, "run_times": {"this_property": ["r²SCAN+SOC single point with band energies (23 atoms, 36 k-points, with a search for the band edges over many further k-points): 14 s on 16 vCPUs (AMD EPYC)."]}}